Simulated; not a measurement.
{"formula": "EuZrS3", "space_group": "Pnma", "property": "refractive index and optical absorption", "method": {"name": "r²SCAN by independent particles, moved to HSE06's gap, without excitons, local fields, phonons or spin–orbit coupling", "program": "dft"}, "notes": ["The remaining notes are on the crystal's structure and ground state.", "r²SCAN can make the volume of a compound of divalent Eu 5% too small.", "r²SCAN puts europium's filled 4f states too high, so the real gap may be much wider than r²SCAN's.", "r²SCAN can choose the wrong magnetic order, or give one to a crystal that really has none."], "caution": "Some of these results are doubtful; see the notes after them.", "values": {"refractive_index_at_589_nm": null, "onset_of_direct_absorption_at_1_per_μm_eV": null}, "structure": {"cell": {"a": 7.153, "b": 9.689, "c": 6.621}, "sites": [["Eu", "4c", 0.0924, 0.25, 0.4674], ["Zr", "4a", 0, 0, 0], ["S", "4c", 0.4733, 0.25, 0.6141], ["S", "8d", 0.192, 0.5571, 0.6837]], "relaxed_in": "r²SCAN", "starting_structure": "a calculated one from the Materials Project"}, "ground_state": {"method": "r²SCAN", "program": "dft", "energy_above_hull_meV_per_atom": 0, "magnetic_order": "antiferromagnetic", "kind_of_order_is_decided_in_this_method": false}, "notes_on_the_results": {"notes": ["The unshifted direct gap is under 0.15 eV. The dipoles grow as one over that gap, and a shift doesn't shrink them, so the absorption near the edge can be far too high. So none of the figures in these notes is given as a value.", "Optical spectrum by independent particles, in the DFT code with r²SCAN, without excitons, local fields, phonons or spin–orbit coupling. Every transition is moved up by 0.89 eV, which makes the least direct gap 0.96 eV, as in HSE06. That is also its band gap, to within 0.02 eV.", "The transition across r²SCAN's least direct gap, at Γ, is forbidden or nearly so: its Kane energy 2|p|²/m is under 0.01 eV. The first one at that point whose mean Kane energy is 1 eV or more lies 1.87 eV higher.", "Averaged over polarisations, absorption reaches 1 per μm (10⁴ cm⁻¹) at 1.07 eV, which is 0.11 eV above the band gap of 0.95 eV, and 10 per μm at 1.15 eV. At 589 nm (2.10 eV) it is 15 per μm.", "Some polarisation reaches 1 per μm at 0.98 eV, and at 1.07 eV all of them do, a spread of 0.09 eV. By axis, it is first reached at 0.98 eV along a, 1.07 eV along b and 1.07 eV along c. In between, the strongest absorption falls back to 1.1 per μm, at 1.06 eV.", "Up to 8 eV, the mean ε₂ has peaks of 16 at 1.4 eV and 11 at 4.3 eV.", "With the ions held, the mean permittivity is 11.48 in the static limit, for a long-wave index of 3.39 and a birefringence of 0.219. At 589 nm the mean refractive index is 2.04 (2.02 along a, 2.04 along b and 2.05 along c), with a birefringence of 0.036. That photon's energy lies above the direct gap, so the index there is the real part of a complex one, and can change fast with the wavelength. The mean index rises by 0.3587 from 656 to 486 nm, for an Abbe number of 2.9, which doesn't count, since the crystal absorbs at or near those wavelengths.", "Sunlight (AM1.5G) offers 50.8 mA/cm² above the band gap of 0.95 eV, of which a film 500 nm thick on a mirror, with no reflection at its front, absorbs 47.1. With only the radiative loss of a perfect absorber with that gap, the film's efficiency would be 28.7%.", "The shift exceeds the gap that it corrects, so the strength of the absorption near the edge is uncertain. In a magnet one shift for all transitions is crude, and those within an ion's own shell, which colour many such crystals, are missing. r²SCAN misplaces the f levels of Eu, so the transitions from or to them are unreliable.", "The remaining notes are on the crystal's structure and ground state.", "The magnetic order is undecided, since the lowest states are too close to rank with confidence."], "on_the_method": {"known_error": "Our tests don't cover a spectrum that fails its checks."}}, "run_times": {"this_property": ["HSE06 single point with band energies, 2 runs (20 atoms, 24 k-points, spin-polarised): 2.2 min (bands at 6 k-points) and 2.5 min (bands at 5 k-points) on 16 vCPUs (AMD EPYC).", "PBEsol+U single point (20 atoms, 8 k-points, spin-polarised): 9 s on 4 vCPUs (AMD EPYC).", "HSE06 single point (20 atoms, 24 k-points, spin-polarised): 8.2 min on 16 vCPUs (AMD EPYC).", "r²SCAN single point with independent-particle optics, 2 runs (20 atoms, 200 k-points, spin-polarised): 3.3 min (1 k-point for the optics, 93 empty bands) and 34 min (154 empty bands) on 16 vCPUs (AMD EPYC).", "Together these used 13 vCPU-hours."]}}